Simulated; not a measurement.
{"formula": "V3Ru2Ga2", "space_group": "R-3m", "property": "relaxed structure and formation energy", "method": {"name": "r²SCAN", "program": "dft", "known_error": "On magnetic metals in our tests, it missed measured formation enthalpies by 0.08 eV per atom and volumes by 2% on average. Its competing phases and elements may have used any of our builds. Put on one zero, their energies agreed within 0.13 meV per atom in nine of ten, but about one magnetic run in fifty ended in another state."}, "notes": ["A learned potential took the relaxation's first steps, and DFT finished it. No distortion of lower symmetry was looked for, except any that an order of spins or orbitals brings, so the crystal may be unstable against one.", "The hull is built from a list of measured and predicted phases of these elements, in the same method. Most of those were relaxed by a learned potential and then loosely by DFT, which in a few left the potential's cell as it was.", "In our tests the cohesive energies of 22 transition metals missed by 0.4 eV per atom on average, and a compound carries its elements' errors in proportion.", "The states at the Fermi level are averaged over about 0.1 eV.", "A label such as V1 counts that element's sites, in the structure's order.", "The formation energy is relative to bcc V, hcp Ru and α-Ga.", "Our list of phases has no other structure of this formula, so none was compared."], "caution": "Some of these results are doubtful; see the notes after them.", "structure": {"cell": {"a": 4.246, "c": 18.22}, "sites": [["V", "3a", 0, 0, 0], ["V", "6c", 0, 0, 0.1514], ["Ru", "6c", 0, 0, 0.2854], ["Ga", "6c", 0, 0, 0.4277]], "relaxed_in": "r²SCAN", "before_relaxation": {"source": "a calculated one from the Alexandria database", "space_group": "R-3m", "cell": {"a": 4.267, "c": 18.375}, "sites": [["V", "3a", 0, 0, 0], ["V", "6c", 0, 0, 0.1519], ["Ru", "6c", 0, 0, 0.285], ["Ga", "6c", 0, 0, 0.4279]]}}, "values": {"formation_energy_eV_per_atom": -0.43, "energy_above_hull_meV_per_atom": 16, "cohesive_energy_eV_per_atom": 5.04, "band_gap_eV": 0.0, "states_at_fermi_level_per_eV_per_atom": 0.28, "unenhanced_sommerfeld_coefficient_mJ_per_K2_per_mol_of_atoms": 0.65, "density_g_per_cm3": 8.66, "volume_Å3_per_atom": 13.55, "magnetic_order": "antiferromagnetic", "kind_of_order_is_decided_in_this_method": true, "net_moment_μB_per_formula_unit": 0.0, "dimensions_of_bonding": 3, "is_polar": false, "nearest_neighbours_Å": {"V–Ru": 2.44, "Ru–Ga": 2.59}, "neighbours": {"V1": "6 Ru at 2.60 Å, 2 V at 2.76 Å and 6 Ga at 2.99 Å", "V2": "4 Ru (1 at 2.44 and 3 at 3.09 Å), 4 V (3 at 2.51 and 1 at 2.76 Å) and 6 Ga (3 at 2.66 and 3 at 2.92 Å)", "Ru": "7 V (1 at 2.44, 3 at 2.60 and 3 at 3.09 Å), 4 Ga at 2.59 Å and 3 Ru at 3.01 Å", "Ga": "4 Ru at 2.59 Å, 1 Ga at 2.64 Å and 9 V (3 at 2.66, 3 at 2.92 and 3 at 2.99 Å)"}, "lowest_mixture_of_other_formulas": [{"formula": "V5RuGa2", "space_group": "P-4m2", "share_of_atoms": 0.469, "formation_energy_eV_per_atom": -0.364, "structure_is_by_analogy": true}, {"formula": "Ru2VGa", "space_group": "Fm-3m", "share_of_atoms": 0.454, "formation_energy_eV_per_atom": -0.554, "structure_is_from": "the Materials Project"}, {"formula": "V2Ga5", "space_group": "P4/mbm", "share_of_atoms": 0.077, "formation_energy_eV_per_atom": -0.305, "structure_is_from": "the Materials Project"}], "energy_above_that_mixture_meV_per_atom": 16}, "notes_on_the_results": {"notes": ["The relaxed crystal is itself among the listed phases, one from Alexandria.", "Only some starts reach its moments, and DFT often gives such a metal moments that the real one lacks, so this one's may not be real.", "Its electrons could fill whole bands, but these overlap the next by at least 0.93 eV."]}, "run_times": {"relaxation_and_ground_state": ["The learned potential PET-OMat, first guess at the structure, which DFT may not use (7 atoms): 8 s on 4 vCPUs (AMD EPYC).", "r²SCAN single point, 12 runs: from 6 s (7 atoms, 338 k-points, light settings) to 17 s (14 atoms, 169 k-points, spin-polarised, light settings) on 4 vCPUs (AMD EPYC), summing to 2.3 min.", "r²SCAN single point, 5 runs (14 atoms, spin-polarised): from 12 s (196 k-points, light settings) to 21 s (675 k-points) on 16 vCPUs (AMD EPYC), summing to 79 s.", "r²SCAN relaxation, 2 runs (7 atoms, 392 k-points, 6 steps): 12 to 13 s each on 4 vCPUs (AMD EPYC).", "r²SCAN relaxation (14 atoms, 196 k-points, spin-polarised, 6 steps): 12 s on 16 vCPUs (AMD EPYC).", "r²SCAN single point with band energies (14 atoms, 675 k-points, bands at 144 k-points, spin-polarised): 27 s on 16 vCPUs (AMD EPYC).", "Together these used 43 vCPU-minutes."]}}